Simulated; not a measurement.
{"material": "amorphous SiO₂/largely crystalline HfO₂ with an oxide layer of 75% Be and 25% Tb", "family": "dipole layers between amorphous silica and largely crystalline hafnia", "design": {"dopant": "Be", "codopant": "Tb", "share": 25}, "added_cations_1e14_per_cm2": {"Be": 5.44, "Tb": 1.81}, "method": "Learned potentials made this structure. NEP89 quenched the two films, and PET-MAD relaxed them, and then, with every mass set to 25 u, melted the middle of the stack at 5000 K, held it at 3200 K for 4.5 ps, cooled it to 1400 K in 9 ps and then to 100 K, and relaxed it. r²SCAN in our DFT code at 500 eV (PAW, Γ point, dipole correction) then relaxed it for up to 12 steps, towards 0.12 eV/Å. Atoms tagged 0 stayed where the potentials put them, and those tagged 2 moved as one body. The undoped stacks' and crystalline oxides' values were calculated beforehand in our DFT code, with the same PAW files. A threshold shift is the vacuum step of a blank, which is the same stack with a layer of HfO₂, less this stack's. The learned potential is poor for open 4f shells, so it melted Y in place of Tb, and only the DFT relaxation tells the two apart. There Tb is trivalent, with its 4f electrons held in the core, so their levels are left out of the gap.", "check_against_measurements": "This method missed its check: for six elements, differences between mean shifts were 0.32 V off, where 0.25 was allowed and predicting no change gives 0.44. That supports a large change's direction, and not its size. The other quantities are unchecked. No measured shift was compared for Be. No measured shift was compared for Tb.", "limits": "There is no silicon channel, gate metal or fixed charge, and the layer was put at the interface by hand. The potentials have no explicit long-range electrostatics. PET-MAD's energies favour large dipoles more than r²SCAN's do, so it probably exaggerates differences between layers. The slab's free faces can set its gap. The melt's height is fixed by an assumed volume for each oxide, which the added thickness mostly repeats.", "note": "This is one small glass. Its step scatters from glass to glass by 0.6 to 1.2 V, depending on the layer, so only the mean of many is a prediction. A state's shares are as our DFT code divides it among the atoms, and another division would give other shares.", "caution": "Some of these results are doubtful; see the notes after them.", "zero_of_the_shifts": "The blank only adds HfO₂ to HfO₂, which should shift nothing, yet its vacuum step lies 0.26 ± 0.05 V from that of the stack with no layer, for an unknown cause. So the zero of these shifts is unsure by about that much, and those from the blank were mostly more negative than the measured ones. This layer's mean shift is negative from the blank and positive from the stack with no layer, so the calculation doesn't show which way it moves a threshold.", "threshold_shift_of_all_cells_V": {"mean": -0.131, "standard_error": 0.073, "cells": 128, "mean_from_the_stack_with_no_layer": 0.133}, "r2SCAN": {"vacuum_step_hafnia_less_silica_eV": -0.717, "slab_gap_eV": 4.113, "highest_filled_state_shares": {"Si": 0.01, "O": 0.94, "Hf": 0.05, "Be": 0.0, "Tb": 0.0}, "lowest_empty_state_shares": {"Si": 0.03, "O": 0.47, "Hf": 0.4, "Be": 0.01, "Tb": 0.08}, "threshold_shift_V": -1.365, "largest_force_left_eV_per_angstrom": 0.09, "dopants": {"Be": {"effective_coordination_number": 3.08, "oxygen_bond_angstrom": 1.588, "share_of_its_oxygens_on_Si": 0.6, "share_of_its_oxygens_on_Hf": 0.6}, "Tb": {"effective_coordination_number": 5.49, "oxygen_bond_angstrom": 2.29, "share_of_its_oxygens_on_Si": 0.82, "share_of_its_oxygens_on_Hf": 0.55}}, "Si_O_Si_bridges": 37, "oxygens_on_one_Si": 23, "O_O_bonds": 0}, "structure_from_the_learned_potentials": {"cell_angstrom": [10.5, 10.5, 28.0], "elements": "Si Si Si O O Si O Si O O O O O Si O Si O Si O O O Si O O Si O O O O O Si Si Si O Si Si O Si O O O O Si O Si O O O O O Si Si O O O Si Si O O O Si O O Si O O O O O O O O Hf O O O Hf O O O O O O O O O O O Hf Hf O O O O Hf O Hf Hf Hf Hf Hf O O O O Hf O Hf O Hf Hf O O O O Hf O O Hf O Hf Hf Hf O O Hf Hf O Hf Hf O O O O Hf O O O O O O O O O O Be Be O O Be O O O Be Tb O Be Tb Be O O", "tags": "10000010011110101010001000001111110011000001101000111111111011110110100012221221221222211111122111212121121212221121112221122111221221211122122111111111111111111", "positions_angstrom": [[4.671, 4.815, 11.143], [4.351, 6.326, 8.816], [2.448, 8.462, 7.967], [2.838, 4.144, 6.127], [7.627, 9.33, 5.269], [5.653, 1.527, 7.716], [5.114, 0.749, 9.038], [7.677, 0.293, 5.964], [6.146, 0.677, 6.397], [6.091, 5.041, 14.586], [8.484, 5.746, 12.45], [4.086, 6.153, 10.403], [1.958, 10.496, 13.111], [7.079, 5.138, 6.07], [7.598, 9.895, 11.596], [1.261, 4.443, 6.377], [3.86, 3.567, 10.517], [0.442, 7.311, 6.318], [2.659, 1.364, 9.861], [1.574, 8.473, 6.584], [0.241, 3.421, 5.576], [9.214, 2.897, 5.892], [8.97, 4.068, 10.693], [8.537, 1.519, 5.233], [8.112, 7.9, 5.899], [5.745, 7.101, 8.658], [7.882, 7.853, 7.52], [10.353, 6.924, 7.769], [3.732, 1.642, 12.268], [10.09, 0.318, 11.767], [10.5, 7.725, 9.399], [9.001, 10.228, 10.757], [7.873, 5.19, 11.024], [0.232, 6.255, 10.083], [7.291, 6.694, 8.51], [4.309, 4.074, 6.806], [3.774, 9.868, 11.042], [7.385, 9.198, 13.065], [3.362, 9.729, 8.315], [4.557, 2.524, 7.118], [8.149, 4.062, 5.508], [8.451, 0.153, 7.382], [8.473, 1.536, 8.25], [9.477, 8.806, 10.006], [3.72, 0.154, 9.598], [7.405, 5.312, 7.661], [1.405, 8.469, 9.216], [3.285, 7.091, 7.881], [7.002, 2.208, 8.32], [9.685, 7.836, 5.465], [3.48, 0.041, 12.539], [0.701, 3.695, 14.984], [7.959, 6.452, 9.942], [3.739, 4.199, 15.107], [1.112, 5.189, 14.497], [8.754, 1.382, 18.209], [5.312, 10.4, 15.158], [8.835, 0.945, 9.707], [4.518, 9.843, 13.59], [4.376, 4.826, 8.24], [4.528, 5.277, 14.15], [6.293, 4.757, 11.055], [2.587, 4.677, 18.733], [2.889, 2.418, 11.087], [0.984, 4.418, 7.997], [4.293, 1.274, 15.272], [6.332, 7.973, 13.325], [9.368, 2.627, 7.49], [7.741, 1.146, 19.402], [7.318, 6.586, 5.335], [1.026, 5.926, 5.739], [5.529, 4.662, 5.88], [1.597, 9.833, 18.538], [3.872, 6.476, 20.944], [6.359, 1.23, 22.704], [3.872, 9.975, 20.946], [6.884, 3.541, 15.918], [6.402, 6.476, 20.747], [1.154, 6.472, 20.768], [7.686, 5.51, 18.584], [6.358, 4.727, 22.701], [3.56, 1.222, 22.764], [2.377, 1.226, 18.849], [8.799, 8.224, 22.767], [1.114, 4.722, 22.724], [6.359, 8.232, 22.697], [9.129, 2.969, 20.952], [10.212, 6.516, 17.426], [6.609, 10.108, 18.677], [4.105, 7.995, 17.343], [5.132, 8.564, 18.929], [8.363, 2.752, 17.377], [2.544, 8.017, 18.736], [6.401, 9.983, 20.743], [2.411, 6.473, 22.347], [8.344, 4.946, 15.794], [1.336, 6.401, 18.606], [10.252, 9.046, 14.887], [10.246, 1.221, 21.247], [0.52, 1.404, 13.119], [7.652, 9.974, 22.332], [3.185, 9.949, 17.238], [1.156, 9.974, 20.766], [5.326, 3.266, 17.195], [2.443, 6.388, 16.685], [2.411, 2.971, 22.347], [9.67, 0.541, 14.45], [10.244, 4.72, 21.25], [7.636, 8.186, 18.849], [7.652, 6.474, 22.334], [2.411, 9.973, 22.348], [9.128, 9.972, 20.95], [0.394, 9.49, 16.884], [10.131, 3.269, 13.774], [6.404, 2.972, 20.744], [1.377, 2.947, 18.496], [5.033, 6.214, 17.415], [5.111, 0.985, 19.141], [7.652, 2.97, 22.333], [3.559, 8.223, 22.763], [4.99, 4.725, 21.228], [3.847, 4.704, 17.124], [9.15, 4.766, 17.629], [1.156, 2.967, 20.765], [3.874, 2.974, 20.948], [9.246, 8.412, 17.703], [4.114, 1.276, 17.492], [5.056, 8.781, 15.603], [4.989, 8.227, 21.226], [4.991, 1.225, 21.227], [7.408, 2.21, 14.722], [1.115, 8.224, 22.724], [8.798, 4.72, 22.765], [0.059, 4.576, 19.122], [10.245, 8.223, 21.249], [4.202, 4.793, 12.662], [10.31, 1.456, 18.77], [0.368, 3.649, 16.603], [1.115, 1.225, 22.724], [8.801, 1.22, 22.766], [8.793, 8.006, 15.814], [9.129, 6.473, 20.955], [3.558, 4.725, 22.762], [5.867, 0.25, 16.764], [1.432, 2.872, 11.696], [4.882, 8.129, 14.118], [8.125, 0.92, 14.568], [8.477, 10.407, 17.464], [1.763, 2.468, 14.61], [1.686, 6.498, 15.213], [2.807, 2.772, 16.931], [1.13, 7.786, 14.612], [4.073, 6.798, 14.314], [7.164, 6.725, 19.303], [0.018, 4.691, 12.047], [6.927, 10.314, 14.279], [0.301, 5.515, 8.685], [7.826, 6.544, 14.354], [3.206, 2.559, 15.224], [8.835, 8.547, 13.408], [0.108, 8.291, 19.189]]}, "structure_after_r2SCAN": {"cell_angstrom": [10.5, 10.5, 28.0], "elements": "Si Si Si O O Si O Si O O O O O Si O Si O Si O O O Si O O Si O O O O O Si Si Si O Si Si O Si O O O O Si O Si O O O O O Si Si O O O Si Si O O O Si O O Si O O O O O O O O Hf O O O Hf O O O O O O O O O O O Hf Hf O O O O Hf O Hf Hf Hf Hf Hf O O O O Hf O Hf O Hf Hf O O O O Hf O O Hf O Hf Hf Hf O O Hf Hf O Hf Hf O O O O Hf O O O O O O O O O O Be Be O O Be O O O Be Tb O Be Tb Be O O", "tags": "10000010011110101010001000001111110011000001101000111111111011110110100012221221221222211111122111212121121212221121112221122111221221211122122111111111111111111", "positions_angstrom": [[4.842, 4.731, 11.017], [4.351, 6.326, 8.816], [2.448, 8.462, 7.967], [2.838, 4.144, 6.127], [7.627, 9.33, 5.269], [5.653, 1.527, 7.716], [5.156, 0.714, 9.029], [7.677, 0.293, 5.964], [6.146, 0.677, 6.397], [6.357, 5.07, 14.49], [8.605, 5.678, 12.346], [4.14, 6.087, 10.403], [2.075, 10.406, 13.176], [7.079, 5.138, 6.07], [7.781, 10.01, 11.526], [1.261, 4.443, 6.377], [4.024, 3.476, 10.418], [0.442, 7.311, 6.318], [2.705, 1.336, 9.804], [1.574, 8.473, 6.584], [0.241, 3.421, 5.576], [9.214, 2.897, 5.892], [9.152, 4.087, 10.527], [8.537, 1.519, 5.233], [8.112, 7.9, 5.899], [5.745, 7.101, 8.658], [7.882, 7.853, 7.52], [10.353, 6.924, 7.769], [3.772, 1.583, 12.2], [10.359, 0.32, 11.616], [10.524, 7.722, 9.374], [9.175, 10.282, 10.687], [8.021, 5.156, 10.902], [0.294, 6.273, 10.072], [7.291, 6.694, 8.51], [4.309, 4.074, 6.806], [3.788, 9.811, 11.005], [7.624, 9.227, 12.94], [3.362, 9.729, 8.315], [4.557, 2.524, 7.118], [8.149, 4.062, 5.508], [8.451, 0.153, 7.382], [8.473, 1.536, 8.25], [9.522, 8.842, 9.921], [3.76, 0.123, 9.584], [7.405, 5.312, 7.661], [1.434, 8.458, 9.22], [3.285, 7.091, 7.881], [7.002, 2.208, 8.32], [9.685, 7.836, 5.465], [3.567, -0.017, 12.51], [0.972, 3.707, 14.841], [8.059, 6.483, 9.892], [3.983, 4.235, 14.956], [1.362, 5.188, 14.31], [9.108, 1.459, 18.019], [5.572, 10.418, 15.006], [8.944, 1.014, 9.68], [4.714, 9.842, 13.472], [4.376, 4.826, 8.24], [4.808, 5.274, 14.0], [6.452, 4.692, 10.815], [2.941, 4.742, 18.565], [2.995, 2.395, 11.003], [0.984, 4.418, 7.997], [4.571, 1.302, 15.108], [6.572, 8.006, 13.157], [9.368, 2.627, 7.49], [8.121, 1.225, 19.232], [7.318, 6.586, 5.335], [1.026, 5.926, 5.739], [5.529, 4.662, 5.88], [1.941, 9.902, 18.335], [4.254, 6.572, 20.75], [6.741, 1.326, 22.509], [4.254, 10.072, 20.752], [7.222, 3.563, 15.759], [6.783, 6.573, 20.552], [1.536, 6.568, 20.573], [8.018, 5.635, 18.372], [6.74, 4.824, 22.506], [3.941, 1.319, 22.57], [2.732, 1.286, 18.677], [9.18, 8.32, 22.572], [1.495, 4.819, 22.529], [6.741, 8.329, 22.502], [9.51, 3.066, 20.758], [10.552, 6.588, 17.237], [6.98, 10.201, 18.498], [4.46, 8.06, 17.204], [5.508, 8.635, 18.752], [8.694, 2.827, 17.201], [2.894, 8.077, 18.55], [6.782, 10.079, 20.548], [2.792, 6.57, 22.153], [8.674, 4.983, 15.617], [1.682, 6.466, 18.41], [10.604, 9.078, 14.667], [10.628, 1.317, 21.053], [0.713, 1.425, 13.024], [8.033, 10.071, 22.137], [3.52, 10.001, 17.056], [1.537, 10.071, 20.572], [5.641, 3.301, 16.996], [2.74, 6.397, 16.49], [2.792, 3.068, 22.152], [9.874, 0.574, 14.295], [10.625, 4.817, 21.055], [8.014, 8.293, 18.682], [8.033, 6.57, 22.14], [2.792, 10.07, 22.153], [9.51, 10.068, 20.756], [0.734, 9.554, 16.652], [10.352, 3.262, 13.685], [6.785, 3.069, 20.55], [1.729, 3.009, 18.33], [5.354, 6.266, 17.248], [5.485, 1.072, 18.946], [8.033, 3.067, 22.139], [3.94, 8.32, 22.569], [5.372, 4.822, 21.033], [4.168, 4.761, 16.953], [9.481, 4.858, 17.457], [1.538, 3.064, 20.57], [4.256, 3.071, 20.754], [9.602, 8.488, 17.5], [4.447, 1.336, 17.327], [5.355, 8.782, 15.434], [5.371, 8.324, 21.031], [5.373, 1.322, 21.033], [7.653, 2.24, 14.528], [1.496, 8.321, 22.53], [9.179, 4.817, 22.57], [0.409, 4.664, 18.931], [10.626, 8.32, 21.055], [4.516, 4.652, 12.562], [10.664, 1.538, 18.569], [0.686, 3.693, 16.458], [1.497, 1.321, 22.53], [9.183, 1.316, 22.571], [9.139, 8.066, 15.625], [9.51, 6.569, 20.76], [3.939, 4.821, 22.568], [6.169, 0.271, 16.584], [1.563, 2.906, 11.59], [5.138, 8.14, 13.947], [8.346, 0.934, 14.444], [8.822, 10.501, 17.258], [2.025, 2.478, 14.468], [1.961, 6.478, 15.041], [3.122, 2.821, 16.76], [1.404, 7.745, 14.413], [4.348, 6.798, 14.074], [7.525, 6.842, 19.124], [0.187, 4.717, 11.951], [7.163, 10.329, 14.15], [0.289, 5.497, 8.694], [8.074, 6.602, 14.246], [3.476, 2.595, 15.089], [9.088, 8.577, 13.224], [0.469, 8.383, 18.981]]}, "notes_on_the_results": {"known_limit": "Where our DFT code holds a lanthanide's 4f shell in the core, it uses pslibrary's PAW files with an added f projector. That projector was set by agreement with VASP, so a repeat in VASP isn't wholly independent. "}, "run_times": ["melt and quench of 2 cells with the learned potential PET-MAD, 64 runs (161 atoms): 2,638 to 6,477 s each on 4 vCPUs (AMD EPYC, Intel Xeon).", "r²SCAN relaxation in our DFT code, 128 runs (161 atoms): 132 to 972 s each on 16 vCPUs (AMD EPYC, Intel Xeon).", "HSE06 single point in our DFT code, 4 runs (161 atoms): 801 to 875 s each on 16 vCPUs (AMD EPYC, Intel Xeon)."]}